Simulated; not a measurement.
{"series": "Al(C2H5)2Cl* → Al(C2H5)2* + Cl*, on the clean faces of conductors", "what_changes": "the face", "about": "These values are gathered from the members' own records, and the series may have further members that aren't given here. A pair of members is compared in the methods that have both. The methods disagree on it if two put it in opposite orders, each by more than any stated margin, and it's otherwise too close to tell if one is within that margin. Signs are counted likewise. A percentage is null where the mean size is within the margin. Agreement between methods doesn't show that they're right.", "quantities": [{"quantity": "the reaction's energy, in eV", "methods_and_checks": ["Plane-wave PAW DFT. rev-vdW-DF2 made the structures and vibrations, from starts that learned potentials proposed, and r²SCAN+rVV10, optB88-vdW and RPBE are single points on those structures. optB88-vdW is close kin to rev-vdW-DF2, so their agreement shows little, and RPBE has no dispersion, so it binds large fragments too weakly. A star marks what is adsorbed. Each fragment is alone in its cell on a clean face, where a film that grows is crowded and rough. Energies are electronic, with no zero-point energy unless they say so. Against 9 binding energies of H, O and small molecules on Ru, Rh and Ir, derived from measurements, the mean absolute error was 0.33 eV (29% of the mean size) in rev-vdW-DF2, 0.49 (43%) in r²SCAN+rVV10, 0.33 (29%) in optB88-vdW and 0.29 (25%) in RPBE. In rev-vdW-DF2, all of them were too strong. RPBE's error is mostly that of NH₃ and two alkanes, which it binds too weakly or not at all. In rev-vdW-DF2, 7 differences between them of over 0.2 eV (0.61 on average) were 25% off, and 100% had the right sign. So rev-vdW-DF2 missed our pass mark (0.2 eV and 25%, with differences under 50% off and 85% right in sign). Trends between faces are barely tested. No measured case had a halogen, a precursor or a large ligand, or was on Mo or a compound. In all 26 whole reactions that were checked against tabulated enthalpies (of metal halides, carbonyls and RuO₄), all four methods put the way from the gaseous precursor to the film too far uphill, by a mean 1.6 to 1.9 eV a molecule (47% to 57% of the mean size). Their spread doesn't show this error, and how it's shared among the steps is unknown."], "members": [{"member": "Al₃Sc(111)", "rev-vdW-DF2": -0.07, "r²SCAN+rVV10": -0.11, "optB88-vdW": -0.02, "RPBE": -0.09}, {"member": "Al₃Ta(110)", "rev-vdW-DF2": 0.47, "r²SCAN+rVV10": 0.58, "optB88-vdW": 0.46, "RPBE": 0.24}, {"member": "Al₃Ti(110)", "rev-vdW-DF2": 0.02, "r²SCAN+rVV10": 0.0, "optB88-vdW": 0.03, "RPBE": -0.08}, {"member": "CoAl(110)", "rev-vdW-DF2": -0.32, "r²SCAN+rVV10": -0.5, "optB88-vdW": -0.19, "RPBE": -0.27}, {"member": "IrAl(110)", "rev-vdW-DF2": 0.21, "r²SCAN+rVV10": 0.13, "optB88-vdW": 0.29, "RPBE": 0.23}, {"member": "NiAl(100)", "rev-vdW-DF2": -0.26, "r²SCAN+rVV10": -0.29, "optB88-vdW": -0.21, "RPBE": -0.33}, {"member": "NiAl(110)", "rev-vdW-DF2": 0.17, "r²SCAN+rVV10": 0.05, "optB88-vdW": 0.26, "RPBE": 0.24}, {"member": "Ni₂Al₃(10-11)", "rev-vdW-DF2": -0.16, "r²SCAN+rVV10": -0.31, "optB88-vdW": -0.05, "RPBE": -0.15}, {"member": "RhAl(110)", "rev-vdW-DF2": 0.07, "r²SCAN+rVV10": -0.02, "optB88-vdW": 0.14, "RPBE": 0.08}, {"member": "RuAl(100)", "rev-vdW-DF2": 0.55, "r²SCAN+rVV10": 0.68, "optB88-vdW": 0.53, "RPBE": 0.31}, {"member": "RuAl(110)", "rev-vdW-DF2": 0.12, "r²SCAN+rVV10": 0.16, "optB88-vdW": 0.17, "RPBE": -0.05}, {"member": "η₂-CuAl(001)", "rev-vdW-DF2": 0.16, "r²SCAN+rVV10": 0.26, "optB88-vdW": 0.15, "RPBE": 0.12}, {"member": "θ-CuAl₂(001)", "rev-vdW-DF2": 0.31, "r²SCAN+rVV10": 0.29, "optB88-vdW": 0.37, "RPBE": 0.28}, {"member": "θ-CuAl₂(101)", "rev-vdW-DF2": 0.17, "r²SCAN+rVV10": 0.14, "optB88-vdW": 0.18, "RPBE": 0.06}], "agreement": {"margin": 0.05, "all methods but RPBE": {"on_each_member's_sign": {"agree": 9, "disagree": 0, "too_close_to_tell": 5}, "on_each_pair's_order": {"agree": 71, "disagree": 4, "too_close_to_tell": 16}}, "all methods": {"on_each_member's_sign": {"agree": 8, "disagree": 0, "too_close_to_tell": 6}, "on_each_pair's_order": {"agree": 63, "disagree": 6, "too_close_to_tell": 22}}, "r²SCAN+rVV10 against rev-vdW-DF2": {"on_each_member's_sign": {"agree": 11, "disagree": 0, "too_close_to_tell": 3}, "on_each_pair's_order": {"agree": 76, "disagree": 0, "too_close_to_tell": 15}, "mean_difference": -0.0271, "mean_absolute_difference_as_percent_of_the_mean_size": 37.3, "mean_absolute_difference_in_changes_between_members_as_percent_of_their_mean_size": 38.1}, "optB88-vdW against rev-vdW-DF2": {"on_each_member's_sign": {"agree": 11, "disagree": 0, "too_close_to_tell": 3}, "on_each_pair's_order": {"agree": 75, "disagree": 0, "too_close_to_tell": 16}, "mean_difference": 0.0479, "mean_absolute_difference_as_percent_of_the_mean_size": 24.5, "mean_absolute_difference_in_changes_between_members_as_percent_of_their_mean_size": 18.7}, "RPBE against rev-vdW-DF2": {"on_each_member's_sign": {"agree": 12, "disagree": 0, "too_close_to_tell": 2}, "on_each_pair's_order": {"agree": 68, "disagree": 1, "too_close_to_tell": 22}, "mean_difference": -0.0607, "mean_absolute_difference_as_percent_of_the_mean_size": 38.2, "mean_absolute_difference_in_changes_between_members_as_percent_of_their_mean_size": 39.0}}}, {"quantity": "the barrier, as the rise from the reactants to the highest of them, the top and the products, in eV", "methods_and_checks": ["Plane-wave PAW DFT. rev-vdW-DF2 made the structures and vibrations, from starts that learned potentials proposed, and r²SCAN+rVV10, optB88-vdW and RPBE are single points on those structures. optB88-vdW is close kin to rev-vdW-DF2, so their agreement shows little, and RPBE has no dispersion, so it binds large fragments too weakly. A star marks what is adsorbed. Each fragment is alone in its cell on a clean face, where a film that grows is crowded and rough. Energies are electronic, with no zero-point energy unless they say so. Against 15 barriers of small molecules on Ru, Rh, Ir and NiAl, derived from measurements (three are those of functionals that match molecular beams, one of them RPBE), the mean absolute error was 0.41 eV (46% of the mean size) in rev-vdW-DF2, 0.50 (55%) in r²SCAN+rVV10, 0.35 (39%) in optB88-vdW and 0.16 (18%) in RPBE. On average rev-vdW-DF2 put the 7 from the gas 0.56 eV (77%) too low, the 5 splittings on the surface 0.29 eV (31%) too low and the 3 recombinations 0.28 eV (22%) too high. In rev-vdW-DF2, 29 differences between them of over 0.2 eV (0.87 on average) were 58% off, and 86% had the right sign. So rev-vdW-DF2 missed our pass mark (0.2 eV and 25%, with differences under 50% off and 85% right in sign). RPBE met it. Trends between faces are barely tested. No measured case had a halogen, a precursor or a large ligand, or was on Mo or a silicide. In all 26 whole reactions that were checked against tabulated enthalpies (of metal halides, carbonyls and RuO₄), all four methods put the way from the gaseous precursor to the film too far uphill, by a mean 1.6 to 1.9 eV a molecule (47% to 57% of the mean size). Their spread doesn't show this error, and how it's shared among the steps is unknown."], "members": [{"member": "Al₃Sc(111)", "note": "In DFT a rough band between a minimum of the reactants and one of the products showed no saddle above both, so the top is the highest minimum on it.", "rev-vdW-DF2": 0.1, "r²SCAN+rVV10": 0.09, "optB88-vdW": 0.13, "RPBE": 0.16}, {"member": "Al₃Ta(110)", "rev-vdW-DF2": 0.51, "r²SCAN+rVV10": 0.58, "optB88-vdW": 0.51, "RPBE": 0.35}, {"member": "Al₃Ti(110)", "note": "On the lowest proposed path DFT couldn't converge this step's saddle, so the barrier is only an estimate, which may be too high or too low.", "rev-vdW-DF2": 0.02, "r²SCAN+rVV10": 0.0, "optB88-vdW": 0.04, "RPBE": 0.09}, {"member": "CoAl(110)", "rev-vdW-DF2": 0.02, "r²SCAN+rVV10": 0.06, "optB88-vdW": 0.02, "RPBE": 0.0}, {"member": "D0₂₃-ZrAl₃(110)", "rev-vdW-DF2": 0.13, "r²SCAN+rVV10": 0.15, "optB88-vdW": 0.14, "RPBE": 0.08}, {"member": "IrAl(110)", "rev-vdW-DF2": 0.25, "r²SCAN+rVV10": 0.19, "optB88-vdW": 0.29, "RPBE": 0.32}, {"member": "NiAl(100)", "rev-vdW-DF2": 0.14, "r²SCAN+rVV10": 0.17, "optB88-vdW": 0.14, "RPBE": 0.12}, {"member": "NiAl(110)", "note": "In DFT a rough band between a minimum of the reactants and one of the products showed no saddle above both, so the top is the highest minimum on it.", "rev-vdW-DF2": 0.17, "r²SCAN+rVV10": 0.08, "optB88-vdW": 0.26, "RPBE": 0.34}, {"member": "Ni₂Al₃(10-11)", "rev-vdW-DF2": 0.24, "r²SCAN+rVV10": 0.18, "optB88-vdW": 0.32, "RPBE": 0.29}, {"member": "RhAl(110)", "rev-vdW-DF2": 0.24, "r²SCAN+rVV10": 0.32, "optB88-vdW": 0.2, "RPBE": 0.09}, {"member": "RuAl(100)", "note": "On a rigid slab the saddle has no imaginary mode, so its lowest one is left out of the rates.", "rev-vdW-DF2": 0.55, "r²SCAN+rVV10": 0.68, "optB88-vdW": 0.53, "RPBE": 0.44}, {"member": "RuAl(110)", "rev-vdW-DF2": 0.29, "r²SCAN+rVV10": 0.34, "optB88-vdW": 0.29, "RPBE": 0.24}, {"member": "γ-TiAl(110)", "rev-vdW-DF2": 0.22, "r²SCAN+rVV10": 0.26, "optB88-vdW": 0.23, "RPBE": 0.24}, {"member": "η₂-CuAl(001)", "rev-vdW-DF2": 0.5, "r²SCAN+rVV10": 0.59, "optB88-vdW": 0.49, "RPBE": 0.35}, {"member": "θ-CuAl₂(001)", "rev-vdW-DF2": 0.31, "r²SCAN+rVV10": 0.35, "optB88-vdW": 0.37, "RPBE": 0.3}, {"member": "θ-CuAl₂(101)", "rev-vdW-DF2": 0.17, "r²SCAN+rVV10": 0.14, "optB88-vdW": 0.18, "RPBE": 0.11}], "agreement": {"margin": 0.05, "all methods but RPBE": {"on_each_member's_sign": {"agree": 14, "disagree": 0, "too_close_to_tell": 2}, "on_each_pair's_order": {"agree": 80, "disagree": 8, "too_close_to_tell": 32}}, "all methods": {"on_each_member's_sign": {"agree": 14, "disagree": 0, "too_close_to_tell": 2}, "on_each_pair's_order": {"agree": 63, "disagree": 15, "too_close_to_tell": 42}}, "r²SCAN+rVV10 against rev-vdW-DF2": {"on_each_member's_sign": {"agree": 14, "disagree": 0, "too_close_to_tell": 2}, "on_each_pair's_order": {"agree": 85, "disagree": 0, "too_close_to_tell": 35}, "mean_difference": 0.02, "mean_absolute_difference_as_percent_of_the_mean_size": 22.3, "mean_absolute_difference_in_changes_between_members_as_percent_of_their_mean_size": 38.6}, "optB88-vdW against rev-vdW-DF2": {"on_each_member's_sign": {"agree": 14, "disagree": 0, "too_close_to_tell": 2}, "on_each_pair's_order": {"agree": 90, "disagree": 1, "too_close_to_tell": 29}, "mean_difference": 0.0175, "mean_absolute_difference_as_percent_of_the_mean_size": 10.9, "mean_absolute_difference_in_changes_between_members_as_percent_of_their_mean_size": 21.4}, "RPBE against rev-vdW-DF2": {"on_each_member's_sign": {"agree": 14, "disagree": 0, "too_close_to_tell": 2}, "on_each_pair's_order": {"agree": 73, "disagree": 3, "too_close_to_tell": 44}, "mean_difference": -0.0213, "mean_absolute_difference_as_percent_of_the_mean_size": 31.6, "mean_absolute_difference_in_changes_between_members_as_percent_of_their_mean_size": 59.0}}}]}